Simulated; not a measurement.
{"formula": "NdMoO4Br", "space_group": "P-1", "property": "orbital make-up of the electronic states", "method": {"name": "r²SCAN, with Löwdin's projections of the states", "program": "our DFT code", "known_error": "In our tests on 61 crystals, our DFT code and VASP agreed within 0.05 eV on a centre and 1 point on a share nine times in ten, but another choice of orbitals often changes a share by 10 to 60% of itself, and typically moves a centre by 0.1 eV, or by 0.3 for an early metal's d and 0.7 for a metal's p."}, "notes": ["Our DFT code projects the states on free atoms' orbitals, made orthogonal by Löwdin's method, and our own script averages over energy, so counts and shares are approximate.", "A shell's centre is the mean energy of the middle 80% of its filled states, over all its element's atoms, and its marks are the means around their 10% and 90% points. Its count includes its share of the bonds, so a formally empty shell has one too.", "What a shell has below the lowest energy that is counted, as in the 2s bands of N, O and F, is left out, so its count can be short.", "Energies are from the valence-band top, and states are counted down to −12 eV. A shell may have gaps between its marks, so its centre is a mean and needn't be a level. Weight in a distant band can pull a mark far out, and the centre too.", "The shares of the highest filled and the lowest empty state are means over any states that are degenerate with them. Those within 0.3 eV can differ, since a flatter band nearby can outweigh that state.", "The rest of the states lies in shells that aren't named, such as most elements' outer s, or in no orbital, as between the atoms. Most metals' empty p shells aren't projected on, so their neighbours' counts and shares take in part of that weight.", "The d shell of Nd is wide enough to take in part of the neighbours' states, so its weight in the filled states can be too high.", "These states are calculated without spin–orbit coupling, which would split Br 4p.", "The remaining notes are on the crystal's structure and ground state.", "Nd is calculated as trivalent, with its 4f electrons held in the core, so their moment and levels are left out. Its PAW file is pslibrary's, regenerated with an added f projector that was set by agreement with VASP.", "The gap in r²SCAN is usually too narrow, but the 4f levels that are left out, above all Pr's and Tb's, can really lie inside a wide gap, and make the real one narrower still."], "values": {"filled_shells": {"Nd 5d": {"electrons_per_atom": 1.2, "centre_eV": -3.59, "lower_mark_eV": -5.6, "upper_mark_eV": -1.3}, "Mo 4d": {"electrons_per_atom": 3.4, "centre_eV": -5.17, "lower_mark_eV": -5.8, "upper_mark_eV": -4.3}, "O 2p": {"electrons_per_atom": 4.7, "centre_eV": -3.51, "lower_mark_eV": -5.5, "upper_mark_eV": -2.0}, "Br 4p": {"electrons_per_atom": 5.5, "centre_eV": -1.14, "lower_mark_eV": -2.5, "upper_mark_eV": -0.6}}, "shares_within_0.3_eV_of_the_valence_band_top_percent": {"Br 4p": 92, "Nd 5d": 4, "O 2p": 2, "the rest": 2}, "shares_within_0.3_eV_of_the_conduction_band_bottom_percent": {"Mo 4d": 51, "O 2p": 25, "Nd 5d": 19, "Br 4p": 1, "the rest": 4}, "shares_of_the_highest_filled_state_percent": {"Br 4p": 92, "Nd 5d": 4, "O 2p": 2, "the rest": 1}, "shares_of_the_lowest_empty_state_percent": {"Mo 4d": 50, "Nd 5d": 25, "O 2p": 20, "Br 4p": 2, "the rest": 3}}, "structure": {"cell": {"a": 6.975, "b": 7.435, "c": 11.295, "alpha": 106.49, "beta": 106.85, "gamma": 92.25}, "sites": [["Nd", "2i", 0.1032, 0.3577, 0.2319], ["Nd", "2i", 0.1428, 0.1256, 0.731], ["Mo", "2i", 0.2343, 0.8191, 0.1341], ["Mo", "2i", 0.2745, 0.5895, 0.6314], ["O", "2i", 0.109, 0.021, 0.1794], ["O", "2i", 0.1246, 0.6628, 0.1994], ["O", "2i", 0.1635, 0.7932, 0.6972], ["O", "2i", 0.1761, 0.7326, 0.9652], ["O", "2i", 0.1815, 0.509, 0.4612], ["O", "2i", 0.19, 0.4295, 0.7025], ["O", "2i", 0.4629, 0.3683, 0.3218], ["O", "2i", 0.4957, 0.8685, 0.2066], ["Br", "2i", 0.2449, 0.0338, 0.4827], ["Br", "2i", 0.3056, 0.288, 0.0196]], "relaxed_in": "r²SCAN", "starting_structure": "a calculated one from the Materials Project"}, "ground_state": {"method": "r²SCAN", "program": "our DFT code", "energy_above_hull_meV_per_atom": 0, "magnetic_order_without_4f_moments": "none"}, "run_times": {"this_property": ["Our DFT code, r²SCAN single point with density of states (28 atoms, 48 k-points, 432-point k-mesh for the density of states): 2.4 min on 16 vCPUs (AMD EPYC)."]}}